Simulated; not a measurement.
{"property": "core-level binding energies and their shifts (XPS)", "molecule": "Ti(OMe)4", "molecule_name": "tetramethoxotitanium", "structure_from": "One conformer of a single free molecule, which r²SCAN+rVV10 in our DFT code relaxed from the learned potential OrbMol's. Some such vapours are largely dimers, and some of these compounds may never have been made.", "series": ["Core levels of compounds of Ti, as free molecules, changing the ligands", "Core levels of the compounds M(OMe)4, as free molecules, changing the central atom M"], "definition": "A binding energy is the energy that takes one electron out of that atom's core shell, with the other electrons relaxed and the nuclei held, as in the main line of an X-ray photoelectron spectrum (XPS). It counts from the vacuum level. A shift is this line less the other, so that a positive one is a higher binding energy. Its initial-state part is the change in the depth of the shell's Kohn–Sham level without a hole, and its final-state part is the rest, which is negative where the hole is better screened. Satellites, multiplets and vibrations are left out.", "method": "Plane-wave PAW DFT in VASP 6.6.1, in r²SCAN, HSE06, RPBE and PBEsol, all on that one structure, with a cutoff of 450 eV, real-space projectors, Gaussian smearing of 0.05 eV and a cube 18 Å wide, with the Coulomb kernel cut off. The PAW files are Ti_sv, C, O and H. Each energy is the difference of two self-consistent total energies, with and without the hole (ΔSCF). The hole is spherical and has no spin, and the rest of the core is frozen. The runs have no spin. The electron leaves the molecule. With a hole the bands' fillings are held, with few or no empty bands, so VASP's warnings of too few bands and of their order are expected. The energy is minimised until a step gains under 3 meV, or for at most 40 steps (twice, if those still gain over 30), in PBEsol from the ground state's orbitals, and then in each other functional from the last one's. That aims at the state which grows out of the ground state, though where the hole pulls an empty level down, electrons can drift into it. Charges are Bader's, from critic2, and count the hole's own. They're only a rough guide to a shift, since a hole makes its atom's basin swell, and the border between two atoms of one element moves easily.", "scale": "The calculation gives only differences, so each functional is made to match one measured line of each element, which no shift depends on: Ti 2p3/2 at 453.8 eV from the Fermi level in titanium (as given by the X-Ray Data Booklet), with HSE06 made to match r²SCAN on TiCl4 gas instead; C 1s at 290.84 eV in CH4 gas (as given by Wang and Chong, 2025); O 1s at 539.9 eV in H2O gas (as given by Ozaki et al., 2016). ", "known_errors": "Our lab check was on free molecules. r²SCAN missed 90 measured shifts between two gases or two atoms of one by 0.14 eV on average, or 7% of their mean size (HSE06 by 0.16 eV, RPBE by 0.21 eV and PBEsol by 0.17 eV), and by 0.8 at most, and had the right sign in 86 of the 86 of 0.2 eV or more. That met our own marks. A transition metal's own line in a compound is less sure: r²SCAN missed 6 measured shifts of Ti, Cr, Fe and Co between gases by 0.45 eV on average, or 18% (HSE06 by 0.30 eV). The scale of Ti is set in a metallic crystal, and carries over to other materials less well. On such scales r²SCAN's binding energies of gases were off from measurements by -0.1 to +0.1 eV for Sn, -1.2 to -0.3 eV for Ti, -1.1 to -0.3 eV for Cr, +0.3 to +0.4 eV for Fe and +0.2 to +0.9 eV for Co (at most 0.3%), and no other element was tested. A distance between such a line and another element's has that error too, and shifts between like compounds should be surer. On the molecules by which we chose the PAW files, r²SCAN's shifts differed on average from those of all-electron PySCF, whose whole core relaxes, by 0.09 eV for Ti (3%; 3 molecules; 0.10 eV in the final-state part alone), 0.05 eV for C (1%; 10 molecules; 0.03 eV in the final-state part alone) and 0.03 eV for O (2%; 8 molecules; 0.05 eV in the final-state part alone). A line also depends on its structure: bonds 0.02 Å shorter moved one molecule's Hf 4f by 0.22 eV.", "lines": [{"line": "Ti 2p3/2", "atom": "Ti1", "which_is": "Ti bonded to 4 O", "atoms_like_it_with_itself": 1, "bond_lengths_ang": {"O": [1.8, 1.8, 1.8, 1.8]}, "binding_energy_eV": {"r²SCAN": 462.65, "HSE06": 462.83, "RPBE": 462.37, "PBEsol": 462.31}, "shifts": [{"from": "free TiCl4's Ti bonded to 4 Cl", "eV": {"r²SCAN": -2.31, "HSE06": -2.13, "RPBE": -2.22, "PBEsol": -2.24}, "initial-state_part_in_r²SCAN_eV": -2.59, "final-state_part_in_r²SCAN_eV": 0.28}], "in_r²SCAN": {"bader_charge_without_and_with_the_hole_e": [2.23, 2.02]}}, {"line": "C 1s", "atom": "C2", "which_is": "C bonded to 3 H and O", "atoms_like_it_with_itself": 4, "bond_lengths_ang": {"H": [1.09, 1.09, 1.1], "O": [1.4]}, "binding_energy_eV": {"r²SCAN": 291.95, "HSE06": 291.99, "RPBE": 291.83, "PBEsol": 291.89}, "shifts": [{"from": "free CH4's C bonded to 4 H", "eV": {"r²SCAN": 1.11, "HSE06": 1.15, "RPBE": 0.99, "PBEsol": 1.05}, "initial-state_part_in_r²SCAN_eV": 1.72, "final-state_part_in_r²SCAN_eV": -0.61}], "in_r²SCAN": {"bader_charge_without_and_with_the_hole_e": [0.54, -0.55]}}, {"line": "O 1s", "atom": "O3", "which_is": "O bonded to C and Ti", "atoms_like_it_with_itself": 4, "bond_lengths_ang": {"C": [1.4], "Ti": [1.8]}, "binding_energy_eV": {"r²SCAN": 536.89, "HSE06": 536.91, "RPBE": 536.77, "PBEsol": 537.0}, "shifts": [{"from": "free H2O's O bonded to 2 H", "eV": {"r²SCAN": -3.0, "HSE06": -2.99, "RPBE": -3.13, "PBEsol": -2.91}, "initial-state_part_in_r²SCAN_eV": -0.47, "final-state_part_in_r²SCAN_eV": -2.53}], "in_r²SCAN": {"bader_charge_without_and_with_the_hole_e": [-1.16, -0.68]}}], "agreement_of_the_functionals": {"shifts_whose_sign_they_agree_on": 3, "shifts_whose_sign_they_disagree_on": 0, "their_mean_span": "0.19 eV, or 9% of the shifts' mean size"}, "structure": {"about": "In Å. The atoms with lines are numbered.", "atoms": ["Ti1 0.00 0.00 0.00", "C2 -2.37 1.61 -0.99", "O3 -1.09 1.04 -0.99", "C -0.72 -0.31 2.93", "O -0.84 -0.42 1.54", "H 0.12 0.34 3.20", "H -1.63 0.12 3.35", "H -0.56 -1.29 3.38", "C 0.18 -2.12 -2.16", "O 0.41 -1.49 -0.93", "H 1.13 -2.39 -2.63", "H -0.36 -1.46 -2.85", "H -0.41 -3.03 -2.02", "H -2.29 2.70 -0.94", "H -2.95 1.27 -0.13", "H -2.90 1.35 -1.90", "C 2.92 0.78 0.24", "O 1.53 0.88 0.39", "H 3.28 1.58 -0.41", "H 3.20 -0.18 -0.21", "H 3.41 0.87 1.21"]}, "run_times": ["the ground state of a molecule in VASP, in PBEsol and then RPBE and then r²SCAN and then HSE06 (21 atoms): 350 s on 16 vCPUs (AMD EPYC).", "a core hole of a molecule in VASP, in PBEsol and then RPBE and then r²SCAN and then HSE06, 3 runs (21 atoms): 234 to 307 s each on 16 vCPUs (AMD EPYC)."]}